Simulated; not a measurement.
{"formula": "Ba2IClF2", "space_group": "P4mm", "property": "Bader charges", "method": {"name": "r²SCAN+rVV10, with Bader's analysis of the density", "program": "our DFT code", "known_error": "In our tests on over 100 crystals, our DFT code's and VASP's mean charges of an element differed by 0.01 e in the median, and by about 0.3 e at most, in perchlorates, where our DFT code's match a calculation with all the electrons."}, "notes": ["A Bader charge is not an oxidation state: in a salt it's usually smaller, and in an alloy it also counts how the atoms share the space.", "Our own script averages the atoms' charges, and gives any maximum of the density on a bond between two like atoms of a non-metal or metalloid to those atoms.", "The values leave out spin–orbit coupling.", "The remaining notes are on the crystal's structure and ground state.", "The gap of a halide in r²SCAN+rVV10 is typically 25 to 35% too narrow, by our tests.", "With spin–orbit coupling a gap in r²SCAN+rVV10 is usually too narrow, so it needn't be nearer the real one than the gap without."], "structure": {"cell": {"a": 4.455, "c": 8.033}, "sites": [["Ba", "1a", 0, 0, 0], ["Ba", "1b", 0.5, 0.5, 0.3557], ["I", "1a", 0, 0, 0.5596], ["Cl", "1b", 0.5, 0.5, 0.8852], ["F", "2c", 0.5, 0, 0.188]], "relaxed_in": "r²SCAN+rVV10", "starting_structure": "a calculated one, made by putting other elements into a structure from the Materials Project or the Crystallography Open Database and relaxing it with the learned potential PET-OMat"}, "values": {"mean_charges_e": {"Ba": 1.64, "I": -0.74, "Cl": -0.82, "F": -0.85}, "mean_basin_volumes_Å3": {"Ba": 24.9, "I": 47.7, "Cl": 33.4, "F": 14.3}}, "ground_state": {"method": "r²SCAN+rVV10", "program": "our DFT code", "energy_above_hull_meV_per_atom": 25, "magnetic_order": "none"}, "run_times": {"this_property": ["Our DFT code, r²SCAN+rVV10 single point with Bader charges (6 atoms, 294 k-points): 16 s on 4 vCPUs (Intel Xeon)."]}}